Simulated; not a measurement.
{"formula": "Bi2CoAlO6", "space_group": "R3", "property": "relaxed structure and formation energy", "method": {"name": "r²SCAN+U (U = 2.3 eV on Co)", "program": "dft", "known_error": "On oxides and halides with a U in our tests, it missed measured formation enthalpies by 0.03 eV per atom and volumes by 1% on average. Its competing phases and elements may have used any of our builds. Put on one zero, their energies agreed within 0.13 meV per atom in nine of ten, but about one magnetic run in fifty ended in another state."}, "notes": ["A learned potential took the relaxation's first steps, and DFT finished it. No distortion of lower symmetry was looked for, except any that an order of spins or orbitals brings, so the crystal may be unstable against one.", "The values with spin–orbit coupling rest on a further run, with no atom moved. All the others leave it out. In our tests on four compounds of Pb, formation energies lay 0.12 eV per atom below measured enthalpies on average without the coupling, and 0.03 below with it.", "The hull is built from a list of measured and predicted phases of these elements, in the same method. Most of those were relaxed by a learned potential and then loosely by DFT, which in a few left the potential's cell as it was.", "The energies of the metals with a U, and of O₂, F₂ and Cl₂, each have a shift that is fitted to measured formation enthalpies.", "A label such as Bi1 counts that element's sites, in the structure's order.", "The formation energy is relative to rhombohedral Bi, Co's fitted energy, fcc Al and O₂'s fitted energy.", "Our list of phases has no other structure of this formula, so none was compared.", "In a compound of low-spin Fe, Co or Ni without moments, the gap in r²SCAN+U can be too wide as well as too narrow."], "values": {"formation_energy_eV_per_atom": -1.77, "energy_above_hull_meV_per_atom": 89, "band_gap_eV": 2.07, "gap_is_direct": false, "least_direct_gap_eV": 2.32, "density_g_per_cm3": 9.01, "volume_Å3_per_atom": 11.06, "magnetic_order": "none", "formation_energy_with_spin_orbit_eV_per_atom": -1.674, "band_gap_with_spin_orbit_eV": 2.02, "least_direct_gap_with_spin_orbit_eV": 2.24, "dimensions_of_bonding": 3, "is_polar": true, "nearest_neighbours_Å": {"Al–O": 1.88, "Co–O": 1.92, "Bi–O": 2.31}, "neighbours": {"Bi1": "9 O (3 at 2.31, 3 at 2.47 and 3 at 2.99 Å) [3 more O at 3.13 Å]", "Bi2": "9 O (3 at 2.34, 3 at 2.46 and 3 at 2.99 Å) and 1 Co at 2.98 Å [3 more O at 3.10 Å]", "Al": "6 O (3 at 1.88 and 3 at 1.97 Å) [AlO₆ octahedron, angles 83 to 97°]", "Co": "6 O (3 at 1.92 and 3 at 1.95 Å) [CoO₆ octahedron, angles 86 to 95°]", "O1": "1 Al at 1.88 Å, 1 Co at 1.95 Å (Al–O–Co 162°) and 3 Bi (1 at 2.34, 1 at 2.47 and 1 at 2.99 Å)", "O2": "1 Co at 1.92 Å, 1 Al at 1.97 Å (Co–O–Al 162°) and 3 Bi (1 at 2.31, 1 at 2.46 and 1 at 2.99 Å)"}, "shortest_distances_of_other_pairs_Å": {"Bi–Al": 3.02, "Al–Co": 3.77, "Bi–Bi": 3.8}, "lowest_mixture_of_other_formulas": [{"formula": "Bi2Al4O9", "space_group": "Pbam", "share_of_atoms": 0.375, "formation_energy_eV_per_atom": -2.75, "structure_is_from": "the Materials Project"}, {"formula": "Co3O4", "space_group": "Fd-3m", "share_of_atoms": 0.233, "formation_energy_eV_per_atom": -1.309, "structure_is_from": "the Materials Project"}, {"formula": "Bi2O3", "space_group": "P2_1/c", "share_of_atoms": 0.208, "formation_energy_eV_per_atom": -1.373, "structure_is_from": "the Materials Project"}, {"formula": "Bi4O7", "space_group": "P-1", "share_of_atoms": 0.183, "formation_energy_eV_per_atom": -1.291, "structure_is_from": "the Materials Project"}], "energy_above_that_mixture_meV_per_atom": 89}, "structure": {"cell": {"a": 5.378, "c": 13.248}, "sites": [["Bi", "3a", 0, 0, 0], ["Bi", "3a", 0, 0, 0.4981], ["Al", "3a", 0, 0, 0.2277], ["Co", "3a", 0, 0, 0.723], ["O", "9b", 0.1233, 0.3438, 0.2986], ["O", "9b", 0.1236, 0.7761, 0.7988]], "relaxed_in": "r²SCAN+U (U = 2.3 eV on Co)", "before_relaxation": {"source": "a guess, made by putting other elements into a known structure and scaling its cell", "space_group": "R3", "cell": {"a": 5.401, "c": 13.394}, "sites": [["Bi", "3a", 0, 0, 0], ["Bi", "3a", 0, 0, 0.4976], ["Al", "3a", 0, 0, 0.2234], ["Co", "3a", 0, 0, 0.7192], ["O", "9b", 0.105, 0.3492, 0.2905], ["O", "9b", 0.1045, 0.7526, 0.7908]]}}, "notes_on_the_results": {"notes": ["Through its 9 O, Bi1 shares faces with 1 Al and 3 Co, edges with 6 Bi and 3 Al, and corners with 6 Bi. Through its 9 O, Bi2 shares faces with 3 Al and 1 Co, edges with 6 Bi and 3 Co, and corners with 6 Bi. Through its 6 O, Al shares faces with 4 Bi, edges with 3 Bi, and corners with 6 Co. Through its 6 O, Co shares faces with 4 Bi, edges with 3 Bi, and corners with 6 Al.", "This is the lowest state found from five collinear starts. With the two compared states relaxed and with the full k-points, this state lies 50 meV per Co below parallel spins. Of the final runs with clear moments, the lowest is antiferromagnetic, with moments of up to 2.9 μB, and lies 41 meV per Co above the ground state.", "Occupations of the d shells' natural orbitals, out of 1 for each spin, with U = 2.3 eV on Co: Co, 1.00 × 3, 0.32 × 2 in both spins.", "A run that starts from free atoms' orbitals, with high parallel spins, ends instead in another insulating state with moments of 3.0 μB. That lies 48 meV per atom above the lowest state that a search of the orbitals finds, with both on a starting guess that a learned potential had relaxed and DFT hadn't.", "The band gap is indirect, from the zone-boundary point k = (0, 0, 1.5) to the zone-boundary point k = (0, 0.5, 1). The least direct gap lies at a point near k = (0.53, −0.51, 0.84). Here k is in the reciprocal axes of the conventional cell."]}, "run_times": {"relaxation_and_ground_state": ["The learned potential PET-OMat, first guess at the structure, which DFT may not use (10 atoms): 7 s on 4 vCPUs (Intel Xeon).", "r²SCAN+U single point, 10 runs (10 atoms): from 6 s (4×4×4 k-mesh, light settings) to 44 s (6×6×6 k-mesh, spin-polarised, light settings) on 4 vCPUs (AMD EPYC), summing to 3.3 min.", "r²SCAN+U single point, 4 runs (20 atoms, spin-polarised): from 17 s (81 k-points, light settings) to 36 s (168 k-points) on 16 vCPUs (AMD EPYC), summing to 90 s.", "r²SCAN+U search for the lowest filling of the orbitals, 2 runs (10 atoms, 3×3×3 k-mesh, spin-polarised, light settings): 1.8 to 3.4 min each on 4 vCPUs (AMD EPYC).", "r²SCAN+U relaxation, 6 runs: from 12 s (10 atoms, 7×7×7 k-mesh, 6 steps) to 62 s (20 atoms, 36 k-points, spin-polarised, 15 steps) on 16 vCPUs, summing to 3.4 min.", "r²SCAN+U relaxation (10 atoms, 4×4×4 k-mesh, spin-polarised, 15 steps): 1.7 min on 4 vCPUs (AMD EPYC).", "r²SCAN+U single point with band energies, 3 runs (10 atoms, 7×7×7 k-mesh): from 17 s (bands at 15 k-points) to 25 s (bands at 92 k-points) on 4 vCPUs (AMD EPYC), summing to 60 s.", "r²SCAN+U+SOC single point with band energies (10 atoms, 4×4×4 k-mesh, bands at 11 k-points): 18 s on 4 vCPUs (AMD EPYC).", "Together these used 2.1 vCPU-hours."]}}